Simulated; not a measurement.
{"series": "The ions of Co(EtCp)₂₋ₙHₙ, in the gas", "what_changes": "the number of EtCp ligands that H replaces, n", "about": "These values are gathered from the members' own records, and the series may have further members that aren't given here. A pair of members is compared in the methods that have both. The methods disagree on it if two put it in opposite orders, each by more than any stated margin, and it's otherwise too close to tell if one is within that margin. Signs are counted likewise. A percentage is null where the mean size is within the margin. Agreement between methods doesn't show that they're right.", "quantities": [{"quantity": "the vertical ionisation energy, in eV", "methods_and_checks": ["Single points in PySCF, in a triple-zeta basis with diffuse functions (quadruple zeta for CCSD(T)), on ωB97X-D3(BJ) structures, with a shared spin–orbit shift and, unless the value is vertical, zero-point energy. A member may never have been made. The check that follows covers only the members that are marked as within it. On 24 measured vertical ionisation energies of transition metals' compounds (d⁰ and d¹⁰ halides and oxides, metallocenes and two carbonyls), ωB97M-V is off by a mean of 0.22 eV (2.3%), which passes the limit of 5% that was set beforehand, as do its trends."], "members": [{"member": "Co(EtCp)2", "note": "It's within the check. The double hybrid lies 0.76 eV outside the other functionals' range for this value. Either side may be wrong, as where one determinant describes a species badly.", "ωB97M-V": 5.49, "PBE0-D3(BJ)": 5.42, "r²SCAN-D4": 5.19, "B2GP-PLYP-D3(BJ)": 4.43}, {"member": "Co(EtCp)H", "note": "In ωB97M-V, Co(EtCp)H⁺ at the neutral's structure is a mixture of spins (⟨S²⟩ is 2.55, against 2.00 for a pure triplet), and no energy is corrected for that.", "ωB97M-V": 8.1, "PBE0-D3(BJ)": 8.0, "r²SCAN-D4": 7.82, "B2GP-PLYP-D3(BJ)": 8.23, "CCSD(T)": 8.16}, {"member": "CoH2", "note": "The run of CoH2⁺ at the neutral's structure with spin–orbit coupling didn't converge in its own spin, so its values lack that shift.", "ωB97M-V": 10.13, "PBE0-D3(BJ)": 9.89, "r²SCAN-D4": 9.84, "B2GP-PLYP-D3(BJ)": 9.99, "CCSD(T)": 10.06}], "agreement": {"margin": 0.05, "all methods": {"on_each_member's_sign": {"agree": 3, "disagree": 0}, "on_each_pair's_order": {"agree": 3, "disagree": 0}}, "PBE0-D3(BJ) against ωB97M-V": {"on_each_member's_sign": {"agree": 3, "disagree": 0}, "on_each_pair's_order": {"agree": 3, "disagree": 0}, "mean_difference": -0.137, "mean_absolute_difference_as_percent_of_the_mean_size": 1.7, "mean_absolute_difference_in_changes_between_members_as_percent_of_their_mean_size": 3.7}, "r²SCAN-D4 against ωB97M-V": {"on_each_member's_sign": {"agree": 3, "disagree": 0}, "on_each_pair's_order": {"agree": 3, "disagree": 0}, "mean_difference": -0.29, "mean_absolute_difference_as_percent_of_the_mean_size": 3.7, "mean_absolute_difference_in_changes_between_members_as_percent_of_their_mean_size": 0.4}, "B2GP-PLYP-D3(BJ) against ωB97M-V": {"on_each_member's_sign": {"agree": 3, "disagree": 0}, "on_each_pair's_order": {"agree": 3, "disagree": 0}, "mean_difference": -0.357, "mean_absolute_difference_as_percent_of_the_mean_size": 5.6, "mean_absolute_difference_in_changes_between_members_as_percent_of_their_mean_size": 25.6}, "CCSD(T) against ωB97M-V": {"on_each_member's_sign": {"agree": 2, "disagree": 0}, "on_each_pair's_order": {"agree": 1, "disagree": 0}, "mean_difference": -0.005, "mean_absolute_difference_as_percent_of_the_mean_size": 0.7, "mean_absolute_difference_in_changes_between_members_as_percent_of_their_mean_size": 6.4}}}, {"quantity": "the adiabatic ionisation energy, in eV", "methods_and_checks": ["Single points in PySCF, in a triple-zeta basis with diffuse functions (quadruple zeta for CCSD(T)), on ωB97X-D3(BJ) structures, with a shared spin–orbit shift and, unless the value is vertical, zero-point energy. A member may never have been made. Each ion has the lowest form that any start reached. Other isomers weren't searched for, and may lie lower. The check that follows covers only the members that are marked as within it. On 23 measured adiabatic ionisation energies of transition metals' compounds (small oxides, carbonyls, Cp compounds and three monofluorides), ωB97M-V is off by a mean of 0.22 eV (2.9%), which passes the limit of 5% that was set beforehand, as do its trends."], "members": [{"member": "Co(EtCp)2", "note": "It's within the check. The double hybrid lies 0.89 eV outside the other functionals' range for this value. Either side may be wrong, as where one determinant describes a species badly.", "ωB97M-V": 5.3, "PBE0-D3(BJ)": 5.19, "r²SCAN-D4": 4.96, "B2GP-PLYP-D3(BJ)": 4.07}, {"member": "Co(EtCp)H", "note": "Co(EtCp)H⁺ has 1 stretched or broken Co–H bond (2.32 Å) and 1 new C–H contact at a bonding distance (1.12 Å). So this value isn't comparable with an intact ion's.", "ωB97M-V": 7.21, "PBE0-D3(BJ)": 7.24, "r²SCAN-D4": 7.3, "B2GP-PLYP-D3(BJ)": 6.92, "CCSD(T)": 7.3}, {"member": "CoH2", "note": "CoH2⁺ has 1 new H–H contact at a bonding distance (0.79 Å). So this value isn't comparable with an intact ion's.", "ωB97M-V": 7.32, "PBE0-D3(BJ)": 7.43, "r²SCAN-D4": 7.53, "B2GP-PLYP-D3(BJ)": 7.08, "CCSD(T)": 7.47}], "agreement": {"margin": 0.05, "all methods": {"on_each_member's_sign": {"agree": 3, "disagree": 0}, "on_each_pair's_order": {"agree": 3, "disagree": 0}}, "PBE0-D3(BJ) against ωB97M-V": {"on_each_member's_sign": {"agree": 3, "disagree": 0}, "on_each_pair's_order": {"agree": 3, "disagree": 0}, "mean_difference": 0.01, "mean_absolute_difference_as_percent_of_the_mean_size": 1.3, "mean_absolute_difference_in_changes_between_members_as_percent_of_their_mean_size": 10.9}, "r²SCAN-D4 against ωB97M-V": {"on_each_member's_sign": {"agree": 3, "disagree": 0}, "on_each_pair's_order": {"agree": 3, "disagree": 0}, "mean_difference": -0.0133, "mean_absolute_difference_as_percent_of_the_mean_size": 3.2, "mean_absolute_difference_in_changes_between_members_as_percent_of_their_mean_size": 27.2}, "B2GP-PLYP-D3(BJ) against ωB97M-V": {"on_each_member's_sign": {"agree": 3, "disagree": 0}, "on_each_pair's_order": {"agree": 3, "disagree": 0}, "mean_difference": -0.587, "mean_absolute_difference_as_percent_of_the_mean_size": 8.9, "mean_absolute_difference_in_changes_between_members_as_percent_of_their_mean_size": 49.0}, "CCSD(T) against ωB97M-V": {"on_each_member's_sign": {"agree": 2, "disagree": 0}, "on_each_pair's_order": {"agree": 1, "disagree": 0}, "mean_difference": 0.12, "mean_absolute_difference_as_percent_of_the_mean_size": 1.7, "mean_absolute_difference_in_changes_between_members_as_percent_of_their_mean_size": 54.5}}}, {"quantity": "the adiabatic electron affinity, in eV", "methods_and_checks": ["Single points in PySCF, in a triple-zeta basis with diffuse functions (quadruple zeta for CCSD(T)), on ωB97X-D3(BJ) structures, with a shared spin–orbit shift and, unless the value is vertical, zero-point energy. A member may never have been made. Each ion has the lowest form that any start reached. Other isomers weren't searched for, and may lie lower. The check that follows covers only the members that are marked as within it. On 36 measured adiabatic electron affinities of transition metals' compounds (mostly oxides and carbonyls, with only two halides), ωB97M-V is off by a mean of 0.20 eV (9.8%), which passes the limit of 12% that was set beforehand, as do its trends."], "members": [{"member": "Co(EtCp)2", "ωB97M-V": 0.8, "PBE0-D3(BJ)": 0.71, "r²SCAN-D4": 0.49, "B2GP-PLYP-D3(BJ)": 0.78}, {"member": "Co(EtCp)H", "ωB97M-V": 1.06, "PBE0-D3(BJ)": 0.94, "r²SCAN-D4": 1.16, "B2GP-PLYP-D3(BJ)": 1.41, "CCSD(T)": 1.14}, {"member": "CoH2", "ωB97M-V": 1.46, "PBE0-D3(BJ)": 1.36, "r²SCAN-D4": 1.66, "B2GP-PLYP-D3(BJ)": 1.57, "CCSD(T)": 1.37}], "agreement": {"margin": 0.05, "all methods": {"on_each_member's_sign": {"agree": 3, "disagree": 0}, "on_each_pair's_order": {"agree": 3, "disagree": 0}}, "PBE0-D3(BJ) against ωB97M-V": {"on_each_member's_sign": {"agree": 3, "disagree": 0}, "on_each_pair's_order": {"agree": 3, "disagree": 0}, "mean_difference": -0.103, "mean_absolute_difference_as_percent_of_the_mean_size": 9.3, "mean_absolute_difference_in_changes_between_members_as_percent_of_their_mean_size": 4.5}, "r²SCAN-D4 against ωB97M-V": {"on_each_member's_sign": {"agree": 3, "disagree": 0}, "on_each_pair's_order": {"agree": 3, "disagree": 0}, "mean_difference": -0.00333, "mean_absolute_difference_as_percent_of_the_mean_size": 18.4, "mean_absolute_difference_in_changes_between_members_as_percent_of_their_mean_size": 77.3}, "B2GP-PLYP-D3(BJ) against ωB97M-V": {"on_each_member's_sign": {"agree": 3, "disagree": 0}, "on_each_pair's_order": {"agree": 3, "disagree": 0}, "mean_difference": 0.147, "mean_absolute_difference_as_percent_of_the_mean_size": 14.5, "mean_absolute_difference_in_changes_between_members_as_percent_of_their_mean_size": 56.1}, "CCSD(T) against ωB97M-V": {"on_each_member's_sign": {"agree": 2, "disagree": 0}, "on_each_pair's_order": {"agree": 1, "disagree": 0}, "mean_difference": -0.005, "mean_absolute_difference_as_percent_of_the_mean_size": 6.7, "mean_absolute_difference_in_changes_between_members_as_percent_of_their_mean_size": 42.5}}}, {"quantity": "the peak of the total cross section for ionisation by electrons, in Å²", "methods_and_checks": ["The binary-encounter-Bethe (BEB) model, on PySCF's Hartree–Fock orbitals with its threshold moved to DFT's ionisation energy, or on G₀W₀'s levels from ωB97X-D3(BJ). Both have core potentials beyond Ne. On 1 measured peak cross section of a transition metal's compound, BEB on Hartree–Fock's levels is off by 0.30 Å² (2.0%), but that is too few to judge."], "members": [{"member": "Co(EtCp)2", "BEB on Hartree–Fock's levels": 33.4, "BEB on G₀W₀'s levels": 40.6}, {"member": "Co(EtCp)H", "BEB on Hartree–Fock's levels": 18.6, "BEB on G₀W₀'s levels": 20.9}, {"member": "CoH2", "BEB on Hartree–Fock's levels": 4.44, "BEB on G₀W₀'s levels": 4.78}], "agreement": {"BEB on G₀W₀'s levels against BEB on Hartree–Fock's levels": {"on_each_member's_sign": {"agree": 3, "disagree": 0}, "on_each_pair's_order": {"agree": 3, "disagree": 0}, "mean_difference": 3.28, "mean_absolute_difference_as_percent_of_the_mean_size": 17.4, "mean_absolute_difference_in_changes_between_members_as_percent_of_their_mean_size": 23.7}}}, {"quantity": "the mean static electronic polarisability, in Å³", "methods_and_checks": ["ωB97M-V without its VV10 term, in PySCF, with all electrons in x2c-TZVPPall and diffuse functions. The polarisability is the electronic part alone, from the dipole in small static fields. The check that follows covers only the members that are marked as within it. On 16 measured polarisabilities (of hydrides, halides, three metallocenes and OsO4), ωB97M-V is off by a mean of 0.31 Å³ (3.6%), which passes the limit of 6% that was set beforehand, as do its trends."], "members": [{"member": "Co(EtCp)2", "ωB97M-V": 25.8}, {"member": "Co(EtCp)H", "ωB97M-V": 15.8}, {"member": "CoH2", "ωB97M-V": 4.86}]}]}